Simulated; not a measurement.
{"formula": "Gd3GaO6", "space_group": "Cmc2_1", "property": "relaxed structure and formation energy", "method": {"name": "r²SCAN", "program": "dft", "known_error": "On oxides and halides in our tests, it missed measured formation enthalpies by 0.07 eV per atom and volumes by 1% on average. Its competing phases and elements may have used one too. Put on one zero, their energies agreed within 0.13 meV per atom in nine of ten, but about one magnetic run in fifty ended in another state."}, "notes": ["A learned potential took the relaxation's first steps, and DFT finished it. No distortion of lower symmetry was looked for, except any that an order of spins or orbitals brings, so the crystal may be unstable against one.", "The hull is built from a list of measured and predicted phases of these elements, in the same method. Most of those were relaxed by a learned potential and then loosely by DFT, which in a few left the potential's cell as it was.", "A label such as Gd1 counts that element's sites, in the structure's order.", "The gap in r²SCAN is typically 20 to 30% too narrow, by our tests.", "r²SCAN can choose the wrong magnetic order, or give one to a crystal that really has none."], "caution": "Some of these results are doubtful; see the notes after them.", "values": {"formation_energy_eV_per_atom": -3.349, "energy_above_hull_meV_per_atom": 0, "cohesive_energy_eV_per_atom": 6.54, "band_gap_eV": 4.14, "gap_is_direct": false, "least_direct_gap_eV": 4.23, "density_g_per_cm3": 7.64, "volume_Å3_per_atom": 13.86, "magnetic_order": "antiferromagnetic", "kind_of_order_is_decided_in_this_method": false, "net_moment_μB_per_formula_unit": 0.0, "dimensions_of_bonding": 3, "is_polar": true, "nearest_neighbours_Å": {"Ga–O": 1.84, "Gd–O": 2.23}, "neighbours": {"Gd1 and Gd2": "7 O at 2.23 to 2.61 Å", "Ga": "4 O (1 at 1.84 and 3 at 1.87 Å) [GaO₄ tetrahedron, angles 97 to 122°]", "O1 and O3": "1 Ga at 1.84 to 1.87 Å and 3 Gd at 2.30 to 2.47 Å", "O2": "1 Ga at 1.87 Å and 4 Gd (2 at 2.56 and 2 at 2.61 Å)", "O4": "4 Gd at 2.23 to 2.32 Å"}, "shortest_distances_of_other_pairs_Å": {"Gd–Ga": 3.24, "Gd–Gd": 3.47}, "lowest_mixture_of_other_formulas": [{"formula": "Gd2O3", "space_group": "Ia-3", "share_of_atoms": 0.6, "formation_energy_eV_per_atom": -3.722, "structure_is_from": "the Materials Project"}, {"formula": "Gd3Ga5O12", "space_group": "Ia-3d", "share_of_atoms": 0.4, "formation_energy_eV_per_atom": -2.769, "structure_is_from": "the Materials Project"}], "energy_above_that_mixture_meV_per_atom": -9}, "measured": ["Measured at an unlisted temperature: a = 8.991 Å, b = 11.280 Å and c = 5.480 Å (Liu et al., Journal of Solid State Chemistry 177, 1796, 2004; COD 1534057). The relaxed volume is 0.3% smaller. In the measured cell, the relaxed fractional coordinates put every atom within 0.10 Å of its measured place.", "Measured: volume 13.89 Å³/atom (diffraction).", "Measured: volume 13.90 Å³/atom (293 K, diffraction)."], "structure": {"cell": {"a": 8.985, "b": 11.263, "c": 5.477}, "sites": [["Gd", "4a", 0, 0.1032, 0], ["Gd", "8b", 0.193, 0.3944, 0.0452], ["Ga", "4a", 0, 0.3074, 0.5777], ["O", "4a", 0, 0.2845, 0.2456], ["O", "4a", 0, 0.4595, 0.7143], ["O", "8b", 0.1562, 0.2375, 0.7508], ["O", "8b", 0.16, 0.0152, 0.2741]], "relaxed_in": "r²SCAN", "before_relaxation": {"source": "a measured one from the Crystallography Open Database", "space_group": "Cmc2_1", "cell": {"a": 8.991, "b": 11.28, "c": 5.48}, "sites": [["Gd", "4a", 0, 0.1036, 0], ["Gd", "8b", 0.193, 0.3943, 0.0434], ["Ga", "4a", 0, 0.3078, 0.5763], ["O", "4a", 0, 0.286, 0.2473], ["O", "4a", 0, 0.4534, 0.7013], ["O", "8b", 0.1559, 0.2399, 0.7463], ["O", "8b", 0.16, 0.0189, 0.2823]]}}, "notes_on_the_results": {"notes": ["Through its 7 O, Gd1 shares edges with 8 Gd and 1 Ga, and corners with 2 Gd and 1 Ga. Through its 7 O, Gd2 shares a face with 1 Gd, edges with 5 Gd and 1 Ga, and corners with 5 Gd and 3 Ga. Through its 4 O, Ga shares edges with 3 Gd, and corners with 7 Gd.", "The formation energy is relative to ferromagnetic hcp Gd, α-Ga and O₂ molecules.", "Learned potentials relaxed some other structures of this formula and put them higher, and DFT didn't calculate them. The nearest is in space group R-3, and is estimated to lie about 60 meV per atom higher.", "The relaxed crystal is itself among the listed phases, one from the Materials Project, and the Materials Project or the COD lists a sample in its space group.", "The magnetic order is undecided, since the lowest states are too close to rank with confidence.", "The band gap is indirect, from the zone-boundary point k = (0, 1, 0) to Γ. The least direct gap lies at Γ. Here k is in the reciprocal axes of the conventional cell."]}, "run_times": {"relaxation_and_ground_state": ["r²SCAN single point, 4 runs (20 atoms, spin-polarised): from 27 s (48 k-points, light settings) to 72 s (175 k-points) on 4 vCPUs, summing to 2.8 min.", "r²SCAN single point, 18 runs (spin-polarised): from 11 s (20 atoms, 48 k-points, light settings) to 34 s (20 atoms, 175 k-points) on 16 vCPUs (AMD EPYC), summing to 4.9 min.", "r²SCAN single point (20 atoms, 175 k-points, spin-polarised): 4 s on one H100 GPU.", "r²SCAN relaxation (20 atoms, 48 k-points, spin-polarised, 5 steps): 53 s on 4 vCPUs (Intel Xeon 6975P-C).", "r²SCAN single point with band energies (20 atoms, 175 k-points, bands at 78 k-points, spin-polarised): 5 s on one H100 GPU.", "r²SCAN single point with band energies (20 atoms, 175 k-points, bands at 10 k-points, spin-polarised): 52 s on 16 vCPUs (AMD EPYC).", "Together these used 1.8 vCPU-hours and 8 s of an H100."]}}